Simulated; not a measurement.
{"formula": "C11H18N4O2S2", "space_group": "P-1", "property": "orbital make-up of the electronic states", "method": {"name": "r²SCAN+rVV10, with Löwdin's projections of the states", "program": "our DFT code", "known_error": "In our tests on 61 crystals, our DFT code and VASP agreed within 0.05 eV on a centre and 1 point on a share nine times in ten, but another choice of orbitals often changes a share by 10 to 60% of itself, and typically moves a centre by 0.1 eV, or by 0.3 for an early metal's d and 0.7 for a metal's p."}, "notes": ["Our DFT code projects the states on free atoms' orbitals, made orthogonal by Löwdin's method, and our own script averages over energy, so counts and shares are approximate.", "A shell's centre is the mean energy of the middle 80% of its filled states, over all its element's atoms, and its marks are the means around their 10% and 90% points. Its count includes its share of the bonds, so a formally empty shell has one too.", "Energies are from the valence-band top, and states are counted down to −12 eV. A shell may have gaps between its marks, so its centre is a mean and needn't be a level. Weight in a distant band can pull a mark far out, and the centre too.", "The shares of the highest filled and the lowest empty state are means over any states that are degenerate with them. Those within 0.3 eV can differ, since a flatter band nearby can outweigh that state.", "The rest of the states lies in shells that aren't named, such as most elements' outer s, or in no orbital, as between the atoms.", "The remaining notes are on the crystal's structure and ground state.", "In a crystal of molecules, the gap in r²SCAN+rVV10 was typically 35 to 45% narrower than by G₀W₀ in our tests."], "caution": "Some of these results are doubtful; see the notes after them.", "values": {"filled_shells": {"C 2p": {"electrons_per_atom": 2.8, "centre_eV": -5.83, "lower_mark_eV": -9.6, "upper_mark_eV": -3.0}, "H 1s": {"electrons_per_atom": 0.7, "centre_eV": -5.78, "lower_mark_eV": -10.1, "upper_mark_eV": -2.3}, "O 2p": {"electrons_per_atom": 4.5, "centre_eV": -3.23, "lower_mark_eV": -8.2, "upper_mark_eV": -0.9}, "N 2p": {"electrons_per_atom": 2.9, "centre_eV": -5.36, "lower_mark_eV": -9.4, "upper_mark_eV": -0.5}, "S 3p": {"electrons_per_atom": 4.0, "centre_eV": -2.47, "lower_mark_eV": -6.6, "upper_mark_eV": -0.3}}, "shares_within_0.3_eV_of_the_valence_band_top_percent": {"C 2p": 26, "S 3p": 26, "N 2p": 22, "O 2p": 12, "H 1s": 10, "the rest": 3}, "shares_within_0.3_eV_of_the_conduction_band_bottom_percent": {"N 2p": 38, "O 2p": 30, "C 2p": 23, "H 1s": 4, "the rest": 5}, "shares_of_the_highest_filled_state_percent": {"S 3p": 33, "C 2p": 26, "N 2p": 17, "O 2p": 12, "H 1s": 9, "the rest": 3}, "shares_of_the_lowest_empty_state_percent": {"N 2p": 38, "O 2p": 29, "C 2p": 23, "H 1s": 5, "S 3p": 1, "the rest": 5}}, "structure": {"cell": {"a": 7.933, "b": 9.023, "c": 9.999, "alpha": 81.01, "beta": 82.85, "gamma": 66.6}, "sites": [["C", "2i", 0.0021, 0.1024, 0.2922], ["C", "2i", 0.0203, 0.2212, 0.0478], ["C", "2i", 0.0745, 0.8408, 0.8452], ["C", "2i", 0.1293, 0.3337, 0.8501], ["C", "2i", 0.2101, 0.5968, 0.1127], ["C", "2i", 0.2571, 0.0486, 0.4222], ["C", "2i", 0.2632, 0.4187, 0.4269], ["C", "2i", 0.284, 0.64, 0.2287], ["C", "2i", 0.2879, 0.236, 0.9392], ["C", "2i", 0.2857, 0.108, 0.1825], ["C", "2i", 0.4705, 0.3652, 0.3976], ["H", "2i", 0.0373, 0.9698, 0.3136], ["H", "2i", 0.1032, 0.8423, 0.6287], ["H", "2i", 0.0909, 0.4654, 0.8459], ["H", "2i", 0.1575, 0.3006, 0.7474], ["H", "2i", 0.1679, 0.0825, 0.5137], ["H", "2i", 0.2079, 0.4748, 0.1392], ["H", "2i", 0.2044, 0.3631, 0.3659], ["H", "2i", 0.2288, 0.3872, 0.5337], ["H", "2i", 0.3037, 0.5942, 0.0227], ["H", "2i", 0.2852, 0.7614, 0.2019], ["H", "2i", 0.3007, 0.9165, 0.4204], ["H", "2i", 0.3347, 0.9795, 0.1635], ["H", "2i", 0.3696, 0.118, 0.9035], ["H", "2i", 0.3776, 0.2984, 0.9498], ["H", "2i", 0.3794, 0.0742, 0.4268], ["H", "2i", 0.4059, 0.1349, 0.1925], ["H", "2i", 0.4635, 0.6264, 0.5161], ["H", "2i", 0.4671, 0.7595, 0.6279], ["O", "2i", 0.2774, 0.9539, 0.76], ["O", "2i", 0.2805, 0.8628, 0.976], ["N", "2i", 0.0242, 0.7091, 0.0805], ["N", "2i", 0.1613, 0.1417, 0.3026], ["N", "2i", 0.1897, 0.2119, 0.0684], ["N", "2i", 0.2164, 0.8845, 0.8624], ["S", "2i", 0.1567, 0.6381, 0.3915], ["S", "2i", 0.4792, 0.5044, 0.7478]], "relaxed_in": "r²SCAN+rVV10", "starting_structure": "a measured one from the Crystallography Open Database"}, "ground_state": {"method": "r²SCAN+rVV10", "program": "our DFT code", "energy_above_hull_meV_per_atom": 284, "magnetic_order": "none"}, "notes_on_the_results": {"notes": ["What a shell has below the lowest energy that is counted, as in the 2s bands of N, O and F, is left out, so its count can be short. That limit may run through a band here, so the marks and centres of H 1s may depend on it.", "The remaining notes are on the crystal's structure and ground state.", "Its volume ends 7% smaller than in the measured structure from which it began. The calculation leaves out thermal and zero-point expansion."]}, "run_times": {"this_property": ["Our DFT code, r²SCAN+rVV10 single point with density of states (74 atoms, 36 k-points, 336-point k-mesh for the density of states): 3.3 min on 16 vCPUs (Intel Xeon)."]}}